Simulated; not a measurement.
{"formula": "K3Cr2P3S12", "space_group": "P2_1/c", "property": "band gap", "method": {"name": "HSE06, without phonons or spin–orbit coupling", "program": "dft", "known_error": "In our tests on 44 magnetic insulators of 3d metals, HSE06 missed the measured gap, mostly an edge of absorption, by 0.7 eV on average, and was usually too wide."}, "notes": ["HSE06 can open a false gap in a magnetic chalcogenide, pnictide or intermetallic compound of V, Cr, Fe, Co or Ni that is really a metal, or make a real gap far too wide: in one of our tests three times the measured one.", "Excitations within a partly filled d shell can absorb light far below this gap.", "Coordinates of k are in the reciprocal axes of the conventional cell.", "The remaining notes are on the crystal's structure and ground state.", "r²SCAN+rVV10 can choose the wrong magnetic order, or give one to a crystal that really has none."], "structure": {"cell": {"a": 9.711, "b": 11.987, "c": 19.288, "beta": 113.69}, "sites": [["K", "4e", 0.1938, 0.1324, 0.1998], ["K", "4e", 0.2786, 0.0723, 0.5455], ["K", "4e", 0.2996, 0.0742, 0.8813], ["Cr", "4e", 0.2394, 0.7249, 0.7911], ["Cr", "4e", 0.2261, 0.7169, 0.6028], ["P", "4e", 0.0268, 0.1801, 0.3522], ["P", "4e", 0.2471, 0.7444, 0.4491], ["P", "4e", 0.4867, 0.6216, 0.7468], ["S", "4e", 0.0621, 0.6553, 0.6667], ["S", "4e", 0.0571, 0.6262, 0.0719], ["S", "4e", 0.0845, 0.6117, 0.2527], ["S", "4e", 0.1156, 0.6492, 0.8669], ["S", "4e", 0.1202, 0.6299, 0.477], ["S", "4e", 0.2476, 0.1714, 0.3877], ["S", "4e", 0.2915, 0.1142, 0.7114], ["S", "4e", 0.3918, 0.6797, 0.4061], ["S", "4e", 0.3827, 0.553, 0.6405], ["S", "4e", 0.3741, 0.684, 0.0507], ["S", "4e", 0.3973, 0.7147, 0.2272], ["S", "4e", 0.3935, 0.5593, 0.8171]], "relaxed_in": "r²SCAN+rVV10", "starting_structure": "a measured one from the Crystallography Open Database"}, "values": {"band_gap_eV": 3.08, "gap_type": "direct", "valence_top_at": "Γ", "conduction_bottom_at": "Γ", "least_direct_gap_eV": 3.08}, "ground_state": {"method": "r²SCAN+rVV10", "program": "dft", "energy_above_hull_meV_per_atom": 0, "band_gap_eV": 2.14, "magnetic_order": "antiferromagnetic"}, "notes_on_the_results": {"notes": ["The conduction bands are as low at the zone-boundary point k = (0, 0, 0.5), to within 0.01 eV."]}, "run_times": {"this_property": ["HSE06 single point with band energies (80 atoms, 4 k-points, bands at 2 k-points, spin-polarised): 6.7 min on 32 vCPUs (Intel Xeon)."]}}